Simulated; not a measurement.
{"formula": "Y4Sb2Te", "space_group": "I-42d", "property": "relaxed structure and formation energy", "method": {"name": "r²SCAN+rVV10", "program": "dft", "known_error": "On compounds with a large volume per atom in our tests, it missed measured formation enthalpies by 0.06 eV per atom and volumes by 1.7% on average. Its competing phases and elements may have used any of our builds. Put on one zero, their energies agreed within 0.13 meV per atom in nine of ten, but about one magnetic run in fifty ended in another state."}, "notes": ["A learned potential took the relaxation's first steps, and DFT finished it. No distortion of lower symmetry was looked for, except any that an order of spins or orbitals brings, so the crystal may be unstable against one.", "The values with spin–orbit coupling rest on a further run, with no atom moved and the spins started along c. All the others leave it out.", "The hull is built from a list of measured and predicted phases of these elements, in the same method. Most of those were relaxed by a learned potential and then loosely by DFT, which in a few left the potential's cell as it was.", "In our tests the cohesive energies of 22 transition metals missed by 0.4 eV per atom on average, and a compound carries its elements' errors in proportion.", "The states at the Fermi level are averaged over about 0.1 eV.", "The formation energy is relative to hcp Y (ferromagnetic in r²SCAN+rVV10, unlike the real metal; the moments lower that metal by about 40 meV per Y atom), rhombohedral Sb and trigonal Te.", "Our list of phases has no other structure of this formula, so none was compared."], "caution": "Some of these results are doubtful; see the notes after them.", "structure": {"cell": {"a": 9.143, "c": 9.162}, "sites": [["Y", "16e", 0.0732, 0.1774, 0.3046], ["Sb", "8d", 0.3726, 0.25, 0.125], ["Te", "4a", 0, 0, 0]], "relaxed_in": "r²SCAN+rVV10", "before_relaxation": {"source": "a calculated one from the Alexandria database", "space_group": "I-42d", "cell": {"a": 9.18, "c": 9.224}, "sites": [["Y", "16e", 0.0734, 0.1779, 0.3045], ["Sb", "8d", 0.3741, 0.25, 0.125], ["Te", "4a", 0, 0, 0]]}}, "values": {"formation_energy_eV_per_atom": -1.234, "energy_above_hull_meV_per_atom": 69, "cohesive_energy_eV_per_atom": 4.87, "band_gap_eV": 0.0, "states_at_fermi_level_per_eV_per_atom": 0.71, "unenhanced_sommerfeld_coefficient_mJ_per_K2_per_mol_of_atoms": 1.67, "density_g_per_cm3": 6.3, "volume_Å3_per_atom": 27.35, "magnetic_order": "ferromagnetic", "kind_of_order_is_decided_in_this_method": true, "net_moment_μB_per_formula_unit": 1.47, "formation_energy_with_spin_orbit_eV_per_atom": -1.231, "band_gap_with_spin_orbit_eV": 0.0, "states_at_fermi_level_with_spin_orbit_per_eV_per_atom": 0.71, "dimensions_of_bonding": 3, "is_polar": false, "nearest_neighbours_Å": {"Y–Sb": 3.05, "Y–Te": 3.07}, "neighbours": {"Y": "4 Sb at 3.05 to 3.29 Å, 2 Te at 3.07 and 3.30 Å and 3 Y (1 at 3.48, 1 at 3.51 and 1 at 3.55 Å)", "Sb": "8 Y at 3.05 to 3.29 Å", "Te": "8 Y (4 at 3.07 and 4 at 3.30 Å)"}, "lowest_mixture_of_other_formulas": [{"formula": "Y3Sb2Te", "space_group": "Immm", "share_of_atoms": 0.514, "formation_energy_eV_per_atom": -1.506, "structure_is_from": "OQMD"}, {"formula": "Y6SbTe2", "space_group": "Pnma", "share_of_atoms": 0.257, "formation_energy_eV_per_atom": -1.059, "structure_is_by_analogy": true}, {"formula": "Y5Sb3", "space_group": "P6_3/mcm", "share_of_atoms": 0.229, "formation_energy_eV_per_atom": -1.117, "structure_is_from": "the Materials Project"}], "energy_above_that_mixture_meV_per_atom": 69}, "notes_on_the_results": {"notes": ["DFT often gives a metal weak moments that the real one lacks, so this one's may not be real."]}, "run_times": {"relaxation_and_ground_state": ["The learned potential PET-MAD, first guess at the structure, which DFT may not use (14 atoms): 13 s on 4 vCPUs (AMD EPYC).", "r²SCAN+rVV10 single point, 3 runs (14 atoms): from 10 s (5×5×5 k-mesh, light settings) to 35 s (3×3×3 k-mesh, spin-polarised) on 4 vCPUs, summing to 73 s.", "r²SCAN+rVV10 single point, 16 runs (14 atoms): from 17 s (256 k-points) to 2.6 min (5×5×5 k-mesh, spin-polarised, light settings) on 16 vCPUs, summing to 15 min.", "r²SCAN+rVV10 relaxation, 3 runs (14 atoms, 5×5×5 k-mesh): from 17 s (5 steps) to 35 s (spin-polarised, 4 steps) on 16 vCPUs (Intel Xeon), summing to 75 s.", "r²SCAN+rVV10 single point with band energies (14 atoms, 256 k-points, bands at 71 k-points, spin-polarised): 49 s on 16 vCPUs (Intel Xeon).", "r²SCAN+rVV10 single point with density of states (14 atoms, 4×4×4 k-mesh, 8×8×8 k-mesh for the density of states, spin-polarised): 47 s on 16 vCPUs (Intel Xeon).", "r²SCAN+rVV10+SOC single point with density of states (14 atoms, 4×4×4 k-mesh, 8×8×8 k-mesh for the density of states): 2.0 min on 16 vCPUs (Intel Xeon).", "Together these used 5.3 vCPU-hours."]}}